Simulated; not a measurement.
{"formula": "La3Ga4Ge4", "space_group": "P2/m", "property": "plasma frequency and Fermi velocity", "method": {"name": "r²SCAN", "program": "The DFT code and BoltzTraP2 26.3.1", "known_error": "In our tests on 28 metals, its plasma frequencies missed the measured ones by 13% in the median and were mostly too high, most of all in the magnets Fe and FeSn, at 1.7 and 2.6 times the measured."}, "notes": ["BoltzTraP2 interpolated the bands from 608 irreducible k-points. The sums over the Fermi surface are at 300 K, without spin–orbit coupling. The plasma frequency is Drude's, unscreened. All electrons are taken to have one mean free path λ, which isn't calculated. Correlations that make electrons heavier are left out."], "values": {"plasma_frequency_eV": 2.37, "rms_fermi_velocity_1e5_m_per_s": 6.0, "resistivity_times_mean_free_path_1e-16_ohm_m2": 55.0, "lowest_plasma_frequency_eV": 1.41, "highest_plasma_frequency_eV": 2.78, "resistivity_times_mean_free_path_along_best_axis_1e-16_ohm_m2": 41.8, "resistivity_times_mean_free_path_along_worst_axis_1e-16_ohm_m2": 138}, "structure": {"cell": {"a": 4.51, "b": 4.201, "c": 13.787, "beta": 98.53}, "sites": [["La", "1a", 0, 0, 0], ["La", "2n", 0.1412, 0.5, 0.2827], ["Ga", "2m", 0.329, 0, 0.8213], ["Ga", "2n", 0.2686, 0.5, 0.5414], ["Ge", "2m", 0.3569, 0, 0.645], ["Ge", "2n", 0.4751, 0.5, 0.0906]], "relaxed_in": "r²SCAN", "starting_structure": "a calculated one from the Alexandria database"}, "ground_state": {"method": "r²SCAN", "program": "dft", "energy_above_hull_meV_per_atom": 11, "magnetic_order": "none"}, "notes_on_the_results": {"notes": ["The plasma frequency is 2.78 eV along b, 2.68 at 6° from a and 1.41 at 6° from the normal to the ab plane, with a root mean square of 2.37. On their own k-mesh, these sums have 0.14 states per eV and atom at the Fermi level.", "The resistivity times λ is 41.8 × 10⁻¹⁶ Ω m² along b, 42.8 at 4° from a and 138 at 4° from the normal to the ab plane, with a harmonic mean of 55.0."]}, "run_times": {"this_property": ["r²SCAN single point with band energies, 5 runs (11 atoms, 168 k-points): from 16 s (bands at 88 k-points) to 37 s (bands at 608 k-points) on 16 vCPUs (AMD EPYC), summing to 2.4 min.", "BoltzTraP2, band interpolation and Boltzmann transport, 3 runs (11 atoms): from 2 s (4 bands, 88 irreducible k-points) to 3 s (5 bands, 608 irreducible k-points) on 4 vCPUs (Intel Xeon), summing to 7 s.", "Together these used 39 vCPU-minutes."]}}